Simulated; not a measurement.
{"formula": "Sr2AlUS6", "space_group": "P2_1/c", "property": "band gap", "method": {"name": "HSE06, without phonons or spin–orbit coupling", "program": "dft", "known_error": "We have no test on such magnets, and in our tests on four magnetic dioxides of actinides HSE06 missed the measured gap by 0.3 eV on average."}, "notes": ["HSE06's band edges were sought on its k-mesh, at points where the ground state's bands lie at or near their edges, and where its own levels pointed to a narrower gap. So a place that symmetry doesn't fix is usually taken from those bands, and is only rough.", "Spin–orbit coupling, which is left out, splits a partly filled f shell, and may change this gap markedly.", "Coordinates of k are in the reciprocal axes of the conventional cell.", "The remaining notes are on the crystal's structure and ground state.", "A partly filled 5f shell has several states in r²SCAN, and a calculation can end in one that is up to 0.1 eV per atom above the lowest, with another gap and another ranking of the magnetic orders.", "The ground state's moments on uranium are the spins alone, without the orbital moments that spin–orbit coupling brings. The real moments on uranium, and their order, may be quite different, or they may vanish.", "r²SCAN puts the filled 5f levels of uranium too high and the empty ones too low, so the real gap may be much wider than r²SCAN's.", "r²SCAN can choose the wrong magnetic order, or give one to a crystal that really has none."], "structure": {"cell": {"a": 6.769, "b": 7.055, "c": 11.795, "beta": 124.49}, "sites": [["Sr", "4e", 0.2263, 0.0699, 0.7469], ["Al", "2a", 0, 0, 0], ["U", "2d", 0.5, 0, 0.5], ["S", "4e", 0.1463, 0.21, 0.4555], ["S", "4e", 0.2483, 0.6928, 0.4562], ["S", "4e", 0.3267, 0.0154, 0.2399]], "relaxed_in": "r²SCAN", "starting_structure": "a calculated one from the Alexandria database"}, "values": {"band_gap_eV": 2.31, "gap_type": "indirect", "valence_top_at": "near k = (0.33, 0.33, 0)", "conduction_bottom_at": "zone-boundary point k = (0, 0.5, 0.5)", "least_direct_gap_eV": 2.4, "least_direct_gap_at": "zone-boundary point k = (0.5, 0, 0)", "band_gap_with_spin_orbit_eV": null}, "ground_state": {"method": "r²SCAN", "program": "dft", "energy_above_hull_meV_per_atom": 46, "band_gap_eV": 1.21, "band_gap_with_spin_orbit_eV": 1.05, "magnetic_order": "antiferromagnetic"}, "notes_on_the_results": {"notes": ["HSE06 with spin–orbit coupling isn't set up here for magnets. The change that the coupling makes in r²SCAN would leave a gap of 2.14 eV, but what it does to this partly filled shell there needn't hold in HSE06."]}, "run_times": {"this_property": ["HSE06 single point with band energies, 2 runs (20 atoms, 18 k-points, bands at 6 k-points, spin-polarised): 9.8 to 13 min each on 16 vCPUs (Intel Xeon).", "PBEsol+U single point, 2 runs (20 atoms, 8 k-points, spin-polarised): 36 to 43 s each on 4 vCPUs.", "PBEsol+U search for the lowest filling of the orbitals (20 atoms, 8 k-points, spin-polarised, light settings): 41 s on 4 vCPUs (Intel Xeon).", "Together these used 6.2 vCPU-hours."]}}